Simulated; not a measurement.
{"formula": "RuTe2", "space_group": "Pa-3", "property": "doping limits", "method": {"name": "r²SCAN supercells of the charged native defects, at one k-point, corrected for their size, and set against HSE06's band edges", "program": "VASP 6.6.1, with our DFT code for the band edges and the permittivity, and pydefect 0.10.1 for the correction", "known_error": "Where two crystals' limits differed by 0.75 eV or more, the one with the lower value had reached the higher measured carrier density in 26 of 26 p-type pairs, mostly against three oxides, and 36 of 47 n-type ones, and in wide gaps the limits can be too hopeful by 0.7 eV or more."}, "notes": ["A limit is the Fermi level at which the first of these native defects costs nothing, and says nothing of whether a dopant dissolves or is shallow.", "The remaining notes are on the crystal's structure and ground state.", "A real form can lie above another if it is made at high pressure or temperature. DFT can also misrank two forms, as r²SCAN puts rutile above anatase, and hcp Co above bcc."], "caution": "The crystal's structure or ground state is in some doubt; see the notes after the results.", "structure": {"cell": {"a": 6.442}, "sites": [["Ru", "4a", 0, 0, 0], ["Te", "8c", 0.3734, 0.3734, 0.3734]], "relaxed_in": "r²SCAN", "starting_structure": "a measured one from the Crystallography Open Database"}, "values": {"host_band_gap_eV": 0.74, "p_type_limit_above_valence_band_eV": -0.18, "n_type_limit_below_conduction_band_eV": -1.53, "growth_for_these_limits": "the best for each doping"}, "ground_state": {"method": "r²SCAN", "program": "our DFT code", "energy_above_hull_meV_per_atom": 11, "magnetic_order": "none"}, "notes_on_the_results": {"notes": ["The limits are from vacancies of Ru and Te; the vacancy of a whole Te₂ group; interstitial Ru and Te; the antisites Ru on Te and Te on Ru. Net charges are in brackets, with any spin. The elements' usual charges are no guide here, so each is taken with its electrons paired at growing charges of both signs, up to one that is too great for it, and beyond 4 only as far as its ions' full charges lead. Unpaired electrons are tried where one of those states has a level for them. A listed state needn't be the defect's stable one anywhere in the gap, and at a high charge may include carriers that the host traps beside it. A defect that rebuilds its bonds in a way that wasn't calculated may cost less, which would make a limit too hopeful. No group was calculated as an interstitial. The supercell has 48 atoms, and its images lie 11.2 Å apart. There, at one mean-value k-point, away from Γ, VASP relaxed 73 defect structures with PBEsol, and then, with r²SCAN, each defect's best at each charge that it held. A relaxation stops, often at its first step in the second functional, once it is predicted to gain under 4 meV more in the first or 8 meV in the second, and that gain is counted. One that runs out of steps may have up to 50 meV left. The size correction (after Kumagai and Oba) uses a static permittivity of 23, from our DFT code's perturbation theory with r²SCAN. That functional gives this crystal a direct gap of only 0.51 eV, so the permittivity is a rough one, from a coarse k-mesh that avoids the points of high symmetry.", "Aligned by the mean electrostatic potential, HSE06's valence-band top lies 0.37 eV below r²SCAN's, and its conduction-band bottom 0.07 eV above r²SCAN's, whose gap is 0.30 eV with the supercell's settings. These values leave out spin–orbit coupling, which narrows the ground state's gap by 0.02 eV. The chemical potentials are bounded by the crystal's competing phases, calculated in our DFT code with r²SCAN at 0 K. Any lower form of its own formula is ignored.", "p-type limit: −0.18 eV, counted from the valence-band top into the gap, and so inside the band. Only with the Fermi level there would the Ru vacancy (4+) cost nothing. By HSE06's edges that is too near the edge to tell whether p-type doping is hindered. This is in the growth that favours p-type doping most, with chemical potentials, counted from the elements at 0 K, of 0.00 eV for Ru and −0.58 eV for Te, in equilibrium with elemental Ru.", "In that growth, with the Fermi level at the valence-band top, the formation energies, in the order in which the donors would pin it, are 0.73 eV for the Ru vacancy (4+), 1.16 eV for Te on Ru (5+, spin 1/2), 0.94 eV for Te on Ru (4+), 1.48 eV for the Ru vacancy (5+, spin 1/2), 1.28 eV for interstitial Ru (4+), 1.66 eV for Ru on Te (4+), 1.31 eV for the Ru vacancy (3+, spin 1/2), 1.41 eV for Te on Ru (3+, spin 1/2), 1.43 eV for interstitial Ru (3+, spin 1/2), 1.91 eV for Ru on Te (3+, spin 1/2), 1.33 eV for the Ru vacancy (2+, spin 1), 1.60 eV for Ru on Te (2+), 3.48 eV for interstitial Te (4+), 1.84 eV for the Te vacancy (2+), 2.04 eV for interstitial Ru (2+), 2.04 eV for Te on Ru (2+), 1.80 eV for the Ru vacancy (+, spin 1/2), 3.87 eV for the Te₂ vacancy (2+), 2.20 eV for Ru on Te (+, spin 1/2), 2.37 eV for the Te vacancy (+, spin 1/2) and 2.92 eV for interstitial Ru (+, spin 1/2). Where a defect costs more at a greater charge, by these energies it never takes that charge with the Fermi level in the gap. Around the Ru vacancy (4+), its 6 nearest Te (at first 2.67 Å away) move about 0.15 Å outwards.", "n-type limit: −1.53 eV, counted from the conduction-band bottom into the gap, and so inside the band. Only with the Fermi level there would the Ru vacancy (2−) and Ru on Te (4−) cost nothing. This is in the growth that favours n-type doping most, with chemical potentials, counted from the elements at 0 K, of −0.03 eV for Ru and −0.57 eV for Te.", "In that growth, with the Fermi level at the conduction-band bottom, the formation energies, in the order in which the acceptors would pin it, are 3.06 eV for the Ru vacancy (2−), 6.12 eV for Ru on Te (4−), 4.24 eV for Ru on Te (2−) and 2.68 eV for the Ru vacancy (−, spin 1/2). Where a defect costs more at a greater charge, by these energies it never takes that charge with the Fermi level in the gap. Around the Ru vacancy (2−), its 6 nearest Te (at first 2.67 Å away) move by under 0.05 Å on average.", "The Te vacancy (4+), the Te vacancy (3+), the Te₂ vacancy (4+) and the Te₂ vacancy (3+) are left out, since each doesn't hold that charge here, and takes electrons from the valence band or from distant atoms. Interstitial Te (2+), the Ru vacancy (4−), the Ru vacancy (3−), the Te vacancy (2−), the Te vacancy (−), the Te₂ vacancy (2−), the Te₂ vacancy (−), interstitial Ru (2−), interstitial Ru (−), interstitial Te (2−), interstitial Te (−), Ru on Te (−), Ru on Te (3−), Te on Ru (2−) and Te on Ru (−) are left out, since each doesn't hold that charge here, and gives electrons to the conduction band or to distant atoms. Whether a defect holds a charge was tested only in PBEsol or r²SCAN, so a state that is left out might be held with the Fermi level between r²SCAN's band edge and HSE06's. Both limits lie beyond r²SCAN's own band edges, so such a state could pin the Fermi level sooner. A hole or an electron in a wide orbital that is made of a band's own states is taken to move with that band's edge from r²SCAN to HSE06. The formation energies above include that change, which is 0.37 eV for the Ru vacancy (3+, spin 1/2), 0.73 eV for the Ru vacancy (5+, spin 1/2), 0.07 eV for interstitial Ru (+, spin 1/2), 0.15 eV for Te on Ru (2+), 0.07 eV for Te on Ru (3+, spin 1/2), 0.37 eV for Te on Ru (5+, spin 1/2), 0.15 eV for the Ru vacancy (2−), 0.07 eV for the Ru vacancy (−, spin 1/2) and 0.15 eV for Ru on Te (4−). Far inside a band, a charge state that wasn't calculated can form first. So may one that the defect doesn't hold at the band's edge. Such a limit can therefore be too hopeful, by up to about 1 eV.", "The remaining notes are on the crystal's structure and ground state.", "The crystal lies 11 meV per atom above another structure of this formula, a measured one (COD 1528256) in space group Pnnm.", "In r²SCAN, a gap as narrow as this crystal's is often half the real one, or less."]}, "run_times": {"this_property": ["Our DFT code, r²SCAN single point (12 atoms, 32 k-points): 6 s on 4 vCPUs (AMD EPYC).", "Our DFT code, HSE06 single point with band energies (12 atoms, 54 k-points, bands at 2 k-points): 60 s on 16 vCPUs (AMD EPYC).", "Our DFT code, HSE06 single point (12 atoms, 54 k-points): 33 s on 16 vCPUs (AMD EPYC).", "Our DFT code, r²SCAN single point with band energies (12 atoms, 5×5×5 k-mesh, bands at 4 k-points): 8 s on 4 vCPUs (AMD EPYC).", "Our DFT code, r²SCAN DFPT permittivity and Born charges with their ground state (12 atoms, 32 k-points): 7.3 min on 4 vCPUs (AMD EPYC).", "Our DFT code, r²SCAN DFPT Γ-point phonons with their ground state (12 atoms, 32 k-points): 5.4 min on 16 vCPUs (AMD EPYC).", "pydefect, finite-size charge corrections, 110 runs: 1 to 3 s each on 4 vCPUs, summing to 3.7 min.", "Its runs, timed or not, include those on the perfect crystal, and any on an element, but not those behind its hull of competing phases."]}}